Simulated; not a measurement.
{"formula": "BiNbO4", "space_group": "Pnna", "property": "a calculation that gave no result", "of": {"calculation": "a search for hops in a learned potential", "settings": {"ion": "Bi", "by": "vacancy"}}, "method": {"name": "a search for hops in a learned potential, for the crystal as relaxed in r²SCAN", "program": "UPET 0.3.1, and the DFT code"}, "notes": ["The remaining notes are on the crystal's structure and ground state.", "With spin–orbit coupling a gap in r²SCAN is usually too narrow, so it needn't be nearer the real one than the gap without."], "structure": {"cell": {"a": 5.71, "b": 11.728, "c": 5.016}, "sites": [["Bi", "4c", 0.25, 0, 0.2183], ["Nb", "4d", 0.6511, 0.25, 0.25], ["O", "8e", 0.0826, 0.0985, 0.914], ["O", "8e", 0.1429, 0.6943, 0.0041]], "relaxed_in": "r²SCAN", "starting_structure": "a measured one from the Crystallography Open Database"}, "ground_state": {"method": "r²SCAN", "program": "dft", "energy_above_hull_meV_per_atom": 0, "magnetic_order": "none"}, "notes_on_the_results": {"notes": ["No barrier is given for Bi by vacancies, since the search in the learned potential failed to reach the saddle of a hop that may decide the barrier, and a second search, in PET-OMat, gave no sound path either. So DFT had no sound path to calculate. The search ran in the learned potential PET-MAD, in a supercell of 48 atoms that repeats every 7.6 Å, with the crystal's lattice held. The vacancy and its saddles were then relaxed again in a cell of 288 atoms (16.1 Å), whose energies are given. The potential has no notion of charge. Energies are counted from the vacancy's lowest form. The lowest hop is one of 4.02 Å in the ac plane, with its saddle at 1.76 eV (2.39 in the smaller cell). Of 3 candidate hops, 1 was followed to a saddle. As the potential relaxes them, without DFT, the hops that it followed to a saddle cross the crystal along a at 1.76 eV, which fails a check and may be far off. That figure doesn't count as a value. Halfway along, and roughly relaxed by the potential in the smaller cell, one hop whose saddle wasn't reached lies at 1.57 eV. The search broke down there, so that is no result. Its band had its highest image at 1.41 eV when given up, which is no result either. The search was then repeated with PET-OMat as the potential. As the potential relaxes them, without DFT, the hops that it followed to a saddle cross the crystal along a at 1.57 eV, which is at best an upper limit. That figure doesn't count as a value. Halfway along, and roughly relaxed by the potential in the smaller cell, one hop whose saddle wasn't reached lies at 0.96 eV (though its saddle is probably over 1.03). The search broke down there, so that is no result. Its band had its highest image at 1.41 eV when given up, which is no result either. Every barrier, place, length and energy here, but the perfect crystal's, comes from structures that the learned potential relaxed and DFT didn't. Fixed settings of the search for hops, unless a run says otherwise: BFGS relaxes the defect's forms to 0.015 eV/Å or for 150 steps, whichever comes first. A band starts with 5 to 9 images between its ends, and has springs of 1 eV/Å² and the improved tangent. FIRE moves it to 0.3 eV/Å or for 25 steps, and then, with its top image climbing and looser limits for the others, to 0.04 eV/Å or for 80 steps. A band that passes a resting place is split there. A top image that hasn't settled is then moved on its own, by BFGS. A hop is given up if its ends relax to other places, if over 0.12 eV/Å is left on its top image, or if an atom jumps over 2.2 Å between images. In a larger cell BFGS relaxes each form and saddle to 0.01 eV/Å or for 110 steps, with a saddle kept from moving along its band. Any band still running 120 minutes into the search is stopped, and so is any relaxation at 180 minutes. Within one search, any second potential only recalculates the energies, with no atom moved, and its figures aren't given here.", "The remaining notes are on the crystal's structure and ground state.", "Without spin–orbit coupling, a wide gap in r²SCAN of an oxide of Bi is typically within about 10% of the measured edge of absorption."]}, "run_times": {"this_calculation": ["The learned potential PET-MAD, relaxations and nudged elastic bands for a vacancy's hops (47 atoms, at least 1 path, minima and saddles relaxed again with 287 atoms): 7.3 min on 16 vCPUs (AMD EPYC).", "The learned potential PET-OMat, relaxations and nudged elastic bands for a vacancy's hops (47 atoms, at least 1 path, minima and saddles relaxed again with 287 atoms): 4.1 min on 16 vCPUs (AMD EPYC).", "Together these used 3.0 vCPU-hours."]}}